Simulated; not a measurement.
{"formula": "Ge3O4", "space_group": "P4_2/mbc", "property": "point defect", "of": {"defect": "Ge vacancy", "site": ["Ge", "8h", 0.1479, 0.1674, 0]}, "method": {"name": "r²SCAN supercell at one k-point, searched from several starting structures in PBEsol, corrected for its size, and set against HSE06's band edges", "program": "VASP 6.6.1, with our DFT code for the band edges and the permittivity, and pydefect 0.10.1 for the correction"}, "notes": ["The remaining notes are on the crystal's structure and ground state.", "The gap in r²SCAN is typically 20 to 30% too narrow, by our tests."], "caution": "Some of these results are doubtful; see the notes after them.", "structure": {"cell": {"a": 8.042, "c": 5.641}, "sites": [["Ge", "4d", 0, 0.5, 0.25], ["Ge", "8h", 0.1479, 0.1674, 0], ["O", "8g", 0.3318, 0.8318, 0.25], ["O", "8h", 0.1023, 0.6203, 0]], "relaxed_in": "r²SCAN", "starting_structure": "a guess, made by putting other elements into another crystal's structure, and relaxing or resizing it with learned potentials"}, "values": {"host_band_gap_eV": 3.18, "stable_charges": [-1, -2], "further_charges_may_be_stable": true, "transition_levels": [{"charges": "-1/-2", "above_valence_band_eV": null, "below_conduction_band_eV": null}], "formation_energy_with_fermi_level_at_valence_band_top_eV": {"-1": null, "-2": 3.95}, "formation_energy_with_fermi_level_in_mid_gap_eV": 0.77, "growth_for_these_energies": {"favours_the_defect": "most", "chemical_potentials_from_elements_at_0_K_eV": {"Ge": 0.0}, "in_equilibrium_with": ["the phases into which the crystal would decompose, in its place", "elemental Ge"]}}, "ground_state": {"method": "r²SCAN", "program": "our DFT code", "energy_above_hull_meV_per_atom": 100, "magnetic_order": "none"}, "notes_on_the_results": {"notes": ["Charges from +2 to −2 were calculated, in a supercell of 56 atoms whose images lie 9.8 Å apart. There, at one mean-value k-point, away from Γ, VASP relaxed 16 defect structures with PBEsol, and then, with r²SCAN, the best at each charge that the defect held. A relaxation stops, often at its first step in the second functional, once it is predicted to gain under 4 meV more in the first or 8 meV in the second, and that gain is counted. One that runs out of steps may have up to 50 meV left. The size correction (after Kumagai and Oba) uses a static permittivity of 12.1 to 15.7 by axis. Of two sites it is on the one that is lowest at a charge of 0, by 1.97 eV in PBEsol. Its other charges were started only there, and on another site its levels may differ.", "Aligned by the mean electrostatic potential, HSE06's valence-band top lies 0.34 eV below r²SCAN's, and its conduction-band bottom 0.37 eV above r²SCAN's, whose gap is 2.47 eV with the supercell's settings. Unless it is said below, a deep level stays put while those edges move, so its depth changes by that edge's shift.", "The level (−1/−2) isn't settled: at a charge of −1, its hole might trap itself in so polar a crystal, and no distortion that would trap it was calculated. It isn't known whether the defect can turn positive.", "At a charge of −2, its 3 nearest O (at first 1.94 to 2.04 Å away) move about 0.1 Å outwards.", "These energies put the crystal 100 meV per atom above its competing phases of other formulas, so it is taken as level with them, which narrows the chemical potentials' range or fixes them.", "These further numbers aren't settled. With a calculated band mass of 1.6 free-electron masses, a hydrogen-like model would bind the hole at a charge of −1 by roughly 0.43 eV, though it doesn't hold for so tight an orbit.", "Two or more of the vacancy's holes can bond the anions around it in many ways, and the search began from few of those. In our tests on cations' vacancies a wider one lowered some states by over 1 eV, and changed the stable charges of 25 of 38, mostly by adding a positive one low in the gap. So at the charges that hold that many holes the energy may be too high, and a stable charge or a level may be missing or wrong. A separate search, for the crystal's doping limits, found this defect lower, with a formation energy at the valence-band top of 8.58 eV at a charge of −4, though perhaps on another site. So a stable charge or a level may be missing or wrong here. Whether a charge more positive than −1 is stable isn't known, since that turns on an energy that this method can't give.", "These numbers aren't settled, and are only for information. With the Fermi level at the valence-band top, the formation energy came out at 3.59 eV or less at a charge of 0 and 3.70 eV or less at −1. A bound isn't a run's energy, but that of the next charge with a weakly bound carrier added.", "O₂ is taken as no richer than at 1000 K and 1 bar, and all else is at 0 K. With the Fermi level less than 1.20 eV below the conduction-band bottom its energy is below zero, so it would form until it had pushed the Fermi level back. No growth is in equilibrium with so unstable a crystal. Its own atoms' chemical potentials are on average 0.10 eV higher than those that are used, and one element's may be many times that, which would shift the formation energies, but not the levels.", "HSE06 often makes so wide a gap too narrow, by a few tenths of an eV or, in the widest, by over 2 eV, so levels may lie further from one edge or both than is given, and one just inside the true gap may be missed. The edges' error also passes into the formation energies of charged states, and of those with a shallow or localised carrier.", "The remaining notes are on the crystal's structure and ground state.", "Learned potentials relaxed some other structures of this formula and put them higher, and DFT didn't calculate them, so one may still be lower."], "on_the_method": {"known_error": "This sort of defect wasn't checked systematically, but donors' levels deeper than 0.1 eV were 0.4 eV from measured ones on average, and anion vacancies' 0.6 eV; formation energies were 0.5 eV off for Schottky and Frenkel pairs, nearly all in halides, and a like calculation of neutral oxygen vacancies was 0.8 eV off."}}, "run_times": {"this_property": ["Our DFT code, r²SCAN single point (28 atoms, 24 k-points): 11 s on 4 vCPUs (AMD EPYC).", "Our DFT code, HSE06 single point with band energies (28 atoms, 36 k-points, bands at 1 k-point): 1.9 min on 16 vCPUs (AMD EPYC).", "Our DFT code, r²SCAN single point with band energies (28 atoms, 54 k-points, bands at 4 k-points): 18 s on 4 vCPUs (AMD EPYC).", "Our DFT code, r²SCAN DFPT Γ-point phonons, permittivity and Born charges with their ground state (28 atoms, 48 k-points, further k-points of its own for the field's response): 1.8 min on 16 vCPUs (AMD EPYC).", "pydefect, finite-size charge corrections, 13 runs: 2 s each on 4 vCPUs (AMD EPYC), summing to 26 s.", "Its runs, timed or not, include those on the perfect crystal, and any on an element, but not those behind its hull of competing phases."]}}